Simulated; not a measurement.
{"material": "amorphous SiO₂/largely crystalline HfO₂ with an oxide layer of 75% Ta and 25% Nb", "family": "dipole layers between amorphous silica and largely crystalline hafnia", "design": {"dopant": "Ta", "codopant": "Nb", "share": 25}, "added_cations_1e14_per_cm2": {"Nb": 1.81, "Ta": 5.44}, "method": "Learned potentials made this structure. NEP89 quenched the two films, and PET-MAD relaxed them, and then, with every mass set to 25 u, melted the middle of the stack at 5000 K, held it at 3200 K for 4.5 ps, cooled it to 1400 K in 9 ps and then to 100 K, and relaxed it. r²SCAN at 500 eV (PAW, Γ point, dipole correction) then relaxed it for up to 12 steps, towards 0.12 eV/Å. Atoms tagged 0 stayed where the potentials put them, and those tagged 2 moved as one body. The undoped stacks' and crystalline oxides' values were calculated beforehand in the DFT code, with the same PAW files. A threshold shift is the vacuum step of a blank, which is the same stack with a layer of HfO₂, less this stack's.", "check_against_measurements": "This method missed its check: for six elements, differences between mean shifts were 0.32 V off, where 0.25 was allowed and predicting no change gives 0.44. That supports a large change's direction, and not its size. The other quantities are unchecked. No measured shift was compared for Nb.", "limits": "There is no silicon channel, gate metal or fixed charge, and the layer was put at the interface by hand. The potentials have no explicit long-range electrostatics. PET-MAD's energies favour large dipoles more than r²SCAN's do, so it probably exaggerates differences between layers. The slab's free faces can set its gap. The melt's height is fixed by an assumed volume for each oxide, which the added thickness mostly repeats.", "note": "This is one small glass. Its step scatters from glass to glass by 0.6 to 1.2 V, depending on the layer, so only the mean of many is a prediction. A state's shares are as the DFT code divides it among the atoms, and another division would give other shares.", "zero_of_the_shifts": "The blank only adds HfO₂ to HfO₂, which should shift nothing, yet its vacuum step lies 0.26 ± 0.05 V from that of the stack with no layer, for an unknown cause. So the zero of these shifts is unsure by about that much, and those from the blank were mostly more negative than the measured ones. This layer's mean shift is negative from the blank and positive from the stack with no layer, so the calculation doesn't show which way it moves a threshold.", "threshold_shift_of_all_cells_V": {"mean": -0.196, "standard_error": 0.076, "cells": 127, "mean_from_the_stack_with_no_layer": 0.067}, "r2SCAN": {"vacuum_step_hafnia_less_silica_eV": -0.404, "slab_gap_eV": 3.192, "highest_filled_state_shares": {"O": 0.96, "Si": 0.0, "Hf": 0.04, "Ta": 0.0, "Nb": 0.0}, "lowest_empty_state_shares": {"O": 0.31, "Si": 0.01, "Hf": 0.06, "Ta": 0.02, "Nb": 0.61}, "threshold_shift_V": -1.218, "largest_force_left_eV_per_angstrom": 0.113, "dopants": {"Nb": {"effective_coordination_number": 4.31, "oxygen_bond_angstrom": 1.899, "share_of_its_oxygens_on_Si": 0.33, "share_of_its_oxygens_on_Hf": 0.56}, "Ta": {"effective_coordination_number": 4.86, "oxygen_bond_angstrom": 1.917, "share_of_its_oxygens_on_Si": 0.38, "share_of_its_oxygens_on_Hf": 0.55}}, "Si_O_Si_bridges": 39, "oxygens_on_one_Si": 18, "O_O_bonds": 0}, "structure_from_the_learned_potentials": {"cell_angstrom": [10.5, 10.5, 30.0], "elements": "O Si O Si O O O Si Si Si Si O O O O O O O Si O O O O O O O O Si Si O O O Si Si Si Si O O O O O Si O Si Si O O Si O O O Si Si Si O O Si O O O O O O O O O O Si Si O O Si O O O O Hf O Hf O Hf O O O O O O O Hf O O O O Hf O Hf Hf Hf Hf Hf O O O O O O O O Hf Hf O O O O O O O O Hf Hf O O Hf O Hf O O Hf O Hf O Hf O O Hf O Hf O Hf Hf O Hf O O O O O O O Ta O O O Nb Nb Ta O Ta Ta O O Ta O O O Ta O O O O O O", "tags": "1110001101110111100011001101110100101100111100011110000000010000010000011221121111111212211212212211222212111121112221121222222221121121221211221111111111111111111111111111", "positions_angstrom": [[8.491, 2.393, 12.637], [1.557, 4.241, 17.071], [8.282, 10.335, 12.797], [8.991, 2.382, 6.487], [5.299, 9.043, 7.386], [9.316, 6.219, 5.401], [1.228, 2.578, 13.705], [7.992, 8.788, 13.195], [4.609, 7.704, 7.969], [0.557, 4.923, 10.534], [5.255, 2.249, 11.166], [1.927, 0.116, 10.503], [9.418, 9.768, 7.748], [6.495, 2.405, 17.773], [6.941, 5.62, 9.833], [3.098, 4.685, 17.406], [4.279, 5.099, 9.769], [3.86, 3.095, 8.274], [1.38, 1.75, 6.846], [6.755, 5.609, 5.393], [6.332, 3.042, 14.868], [4.922, 7.573, 9.554], [10.026, 8.776, 5.4], [5.055, 3.831, 6.134], [6.218, 2.634, 9.863], [8.333, 1.177, 10.352], [8.08, 2.36, 7.841], [5.451, 6.136, 10.157], [4.91, 3.245, 14.084], [1.134, 6.402, 10.888], [10.437, 7.407, 7.598], [8.618, 8.32, 14.601], [5.292, 5.45, 6.067], [2.692, 6.386, 6.418], [2.808, 1.083, 9.55], [8.342, 5.941, 9.027], [5.09, 3.258, 12.437], [9.637, 5.312, 9.773], [0.071, 2.704, 6.759], [8.96, 0.892, 5.782], [1.781, 4.19, 9.721], [2.385, 1.531, 14.148], [0.079, 4.08, 11.84], [2.326, 9.956, 11.903], [9.948, 10.167, 6.25], [8.339, 5.241, 7.586], [8.464, 3.611, 5.568], [7.354, 1.66, 9.133], [4.174, 4.622, 14.501], [1.054, 9.129, 12.464], [6.17, 1.048, 11.846], [4.161, 2.634, 6.752], [5.199, 0.071, 7.901], [8.218, 5.172, 5.967], [0.951, 0.298, 6.248], [2.693, 2.35, 6.08], [10.4, 7.28, 5.968], [2.547, 5.174, 7.511], [3.906, 0.121, 8.879], [10.338, 8.608, 9.983], [8.208, 7.57, 8.867], [5.4, 6.366, 7.434], [3.919, 6.022, 5.384], [6.625, 0.3, 8.608], [1.715, 1.569, 8.409], [3.739, 1.964, 10.61], [4.995, 1.237, 6.775], [9.597, 8.398, 8.598], [3.162, 4.442, 8.839], [3.12, 7.67, 7.312], [1.366, 6.71, 5.566], [7.813, 1.094, 11.909], [4.165, 9.657, 15.443], [1.817, 9.751, 24.612], [1.818, 6.253, 24.616], [7.849, 4.641, 17.471], [7.087, 3.236, 19.502], [1.815, 2.751, 24.613], [7.813, 3.079, 16.189], [8.714, 1.613, 17.335], [4.326, 0.978, 20.33], [0.226, 8.009, 18.983], [0.452, 4.596, 18.178], [9.002, 3.391, 19.887], [3.59, 2.623, 19.596], [4.222, 4.504, 22.603], [9.505, 2.208, 15.157], [9.471, 4.509, 22.602], [2.968, 8.002, 24.188], [5.387, 9.644, 20.961], [0.248, 0.816, 18.78], [9.475, 8.001, 22.603], [2.657, 0.126, 20.486], [2.964, 1.002, 24.185], [6.743, 1.004, 22.799], [10.396, 6.412, 15.145], [0.382, 9.751, 23.083], [5.632, 6.253, 23.087], [9.383, 7.889, 20.304], [1.386, 9.572, 19.39], [9.468, 1.008, 22.6], [1.497, 4.504, 22.798], [9.508, 9.755, 24.551], [9.506, 2.756, 24.552], [3.892, 7.121, 14.217], [9.51, 6.253, 24.558], [6.946, 9.965, 16.378], [9.346, 6.997, 16.752], [0.117, 1.21, 16.714], [0.389, 4.531, 20.145], [6.747, 4.505, 22.797], [10.052, 9.81, 16.364], [8.317, 9.266, 18.518], [7.67, 1.202, 19.99], [4.218, 1.003, 22.602], [7.069, 6.253, 24.616], [4.259, 9.754, 24.56], [2.836, 8.102, 19.889], [7.173, 0.466, 18.17], [8.214, 1.004, 24.184], [6.805, 7.566, 16.778], [4.259, 6.251, 24.556], [8.218, 8.002, 24.187], [1.502, 8.003, 22.797], [2.964, 4.501, 24.187], [7.066, 2.755, 24.614], [6.749, 8.002, 22.798], [5.628, 2.754, 23.086], [7.068, 9.752, 24.613], [9.686, 1.355, 20.412], [2.314, 5.005, 20.244], [5.63, 9.752, 23.088], [0.575, 2.676, 21.009], [10.34, 9.802, 20.882], [0.379, 2.754, 23.084], [5.377, 7.626, 18.785], [8.216, 4.504, 24.186], [1.493, 1.002, 22.796], [4.104, 4.359, 20.401], [0.381, 6.254, 23.087], [5.411, 5.586, 16.635], [5.222, 8.904, 17.042], [4.224, 8.009, 22.606], [4.256, 2.753, 24.555], [5.784, 4.818, 19.158], [3.572, 8.89, 11.84], [3.81, 2.138, 14.572], [2.169, 9.876, 17.558], [6.363, 8.596, 13.278], [4.531, 7.982, 20.477], [2.796, 0.58, 12.913], [10.405, 6.287, 20.971], [5.684, 2.781, 20.951], [2.39, 9.217, 15.868], [3.783, 5.783, 15.974], [4.748, 7.797, 12.809], [5.312, 6.361, 11.772], [8.584, 8.7, 16.613], [0.042, 7.734, 11.724], [3.55, 7.616, 16.731], [1.443, 2.698, 16.687], [6.811, 6.13, 18.111], [5.064, 6.259, 21.036], [8.635, 7.926, 11.983], [1.405, 5.235, 15.742], [9.944, 3.254, 13.495], [5.191, 10.429, 18.45], [7.926, 6.694, 19.499], [9.284, 4.647, 14.576], [1.276, 7.922, 15.216], [1.662, 0.496, 15.2], [0.047, 6.614, 13.214]]}, "structure_after_r2SCAN": {"cell_angstrom": [10.5, 10.5, 30.0], "elements": "O Si O Si O O O Si Si Si Si O O O O O O O Si O O O O O O O O Si Si O O O Si Si Si Si O O O O O Si O Si Si O O Si O O O Si Si Si O O Si O O O O O O O O O O Si Si O O Si O O O O Hf O Hf O Hf O O O O O O O Hf O O O O Hf O Hf Hf Hf Hf Hf O O O O O O O O Hf Hf O O O O O O O O Hf Hf O O Hf O Hf O O Hf O Hf O Hf O O Hf O Hf O Hf Hf O Hf O O O O O O O Ta O O O Nb Nb Ta O Ta Ta O O Ta O O O Ta O O O O O O", "tags": "1110001101110111100011001101110100101100111100011110000000010000010000011221121111111212211212212211222212111121112221121222222221121121221211221111111111111111111111111111", "positions_angstrom": [[8.514, 2.535, 12.609], [1.634, 4.435, 17.092], [8.367, 10.463, 12.771], [8.991, 2.382, 6.487], [5.299, 9.043, 7.386], [9.316, 6.219, 5.401], [1.254, 2.756, 13.749], [8.061, 8.925, 13.183], [4.609, 7.704, 7.969], [0.582, 4.979, 10.527], [5.271, 2.309, 11.161], [1.925, 0.166, 10.51], [9.418, 9.768, 7.748], [6.535, 2.612, 17.747], [6.939, 5.622, 9.832], [3.189, 4.844, 17.4], [4.284, 5.103, 9.767], [3.86, 3.095, 8.274], [1.38, 1.75, 6.846], [6.755, 5.609, 5.393], [6.358, 3.207, 14.814], [4.919, 7.574, 9.55], [10.026, 8.776, 5.4], [5.055, 3.831, 6.134], [6.21, 2.654, 9.829], [8.348, 1.245, 10.342], [8.08, 2.36, 7.841], [5.451, 6.144, 10.174], [4.932, 3.396, 14.044], [1.18, 6.452, 10.866], [10.437, 7.407, 7.598], [8.69, 8.516, 14.601], [5.292, 5.45, 6.067], [2.692, 6.386, 6.418], [2.82, 1.102, 9.548], [8.342, 5.941, 9.027], [5.098, 3.366, 12.39], [9.658, 5.364, 9.768], [0.071, 2.704, 6.759], [8.96, 0.892, 5.782], [1.785, 4.205, 9.719], [2.399, 1.687, 14.159], [0.104, 4.169, 11.838], [2.348, 10.049, 11.923], [9.948, 10.167, 6.25], [8.339, 5.241, 7.586], [8.464, 3.611, 5.568], [7.349, 1.67, 9.127], [4.2, 4.778, 14.451], [1.102, 9.176, 12.472], [6.212, 1.149, 11.866], [4.161, 2.634, 6.752], [5.199, 0.071, 7.901], [8.218, 5.172, 5.967], [0.951, 0.298, 6.248], [2.693, 2.35, 6.08], [10.4, 7.28, 5.968], [2.547, 5.174, 7.511], [3.906, 0.121, 8.879], [10.354, 8.631, 9.969], [8.208, 7.57, 8.867], [5.4, 6.366, 7.434], [3.919, 6.022, 5.384], [6.625, 0.3, 8.608], [1.715, 1.569, 8.409], [3.762, 1.981, 10.604], [4.995, 1.237, 6.775], [9.597, 8.398, 8.598], [3.162, 4.442, 8.839], [3.12, 7.67, 7.312], [1.366, 6.71, 5.566], [7.856, 1.22, 11.909], [4.204, 9.816, 15.413], [1.867, 10.001, 24.59], [1.868, 6.503, 24.594], [7.903, 4.825, 17.454], [7.181, 3.467, 19.465], [1.865, 3.0, 24.59], [7.822, 3.262, 16.167], [8.765, 1.834, 17.338], [4.395, 1.216, 20.321], [0.276, 8.247, 18.95], [0.551, 4.84, 18.199], [9.08, 3.626, 19.875], [3.627, 2.854, 19.635], [4.272, 4.753, 22.58], [9.497, 2.315, 15.12], [9.522, 4.758, 22.579], [3.018, 8.252, 24.165], [5.461, 9.877, 20.937], [0.324, 1.01, 18.753], [9.525, 8.251, 22.581], [2.753, 0.322, 20.469], [3.014, 1.251, 24.162], [6.793, 1.254, 22.777], [10.456, 6.559, 15.164], [0.432, 10.001, 23.06], [5.683, 6.502, 23.064], [9.445, 8.12, 20.281], [1.471, 9.771, 19.389], [9.518, 1.257, 22.578], [1.547, 4.753, 22.776], [9.558, 10.005, 24.528], [9.556, 3.005, 24.53], [3.996, 7.275, 14.203], [9.56, 6.503, 24.536], [7.026, 10.168, 16.378], [9.382, 7.175, 16.738], [0.151, 1.401, 16.714], [0.479, 4.774, 20.162], [6.797, 4.754, 22.774], [10.163, 9.966, 16.397], [8.362, 9.471, 18.512], [7.754, 1.435, 19.955], [4.268, 1.252, 22.58], [7.119, 6.502, 24.593], [4.309, 10.004, 24.538], [2.885, 8.276, 19.89], [7.223, 0.673, 18.163], [8.264, 1.253, 24.162], [6.854, 7.774, 16.738], [4.309, 6.5, 24.533], [8.268, 8.252, 24.164], [1.552, 8.252, 22.774], [3.014, 4.75, 24.164], [7.116, 3.005, 24.591], [6.799, 8.251, 22.776], [5.679, 3.004, 23.064], [7.118, 10.001, 24.591], [9.767, 1.584, 20.392], [2.397, 5.253, 20.238], [5.68, 10.002, 23.065], [0.65, 2.9, 20.985], [10.422, 10.033, 20.865], [0.429, 3.003, 23.061], [5.429, 7.836, 18.749], [8.266, 4.753, 24.164], [1.543, 1.252, 22.773], [4.182, 4.6, 20.384], [0.431, 6.504, 23.064], [5.498, 5.765, 16.57], [5.277, 9.105, 17.023], [4.274, 8.258, 22.583], [4.306, 3.002, 24.532], [5.85, 5.042, 19.124], [3.641, 9.047, 11.844], [3.842, 2.283, 14.533], [2.313, 9.99, 17.575], [6.437, 8.721, 13.232], [4.59, 8.219, 20.46], [2.734, 0.711, 12.92], [10.471, 6.537, 20.948], [5.775, 3.036, 20.918], [2.44, 9.363, 15.87], [3.854, 5.94, 15.952], [4.821, 7.92, 12.774], [5.335, 6.425, 11.775], [8.658, 8.898, 16.612], [0.095, 7.786, 11.723], [3.612, 7.765, 16.702], [1.456, 2.898, 16.707], [6.872, 6.343, 18.076], [5.146, 6.507, 21.008], [8.693, 8.016, 12.0], [1.474, 5.405, 15.749], [9.958, 3.393, 13.517], [5.251, 10.638, 18.425], [8.008, 6.914, 19.437], [9.308, 4.785, 14.612], [1.326, 8.062, 15.193], [1.715, 0.672, 15.245], [0.09, 6.678, 13.215]]}, "run_times": ["melt and quench of 2 cells with the learned potential PET-MAD, 64 runs (172 atoms): 3,466 to 6,627 s each on 4 vCPUs (AMD EPYC, Intel Xeon).", "r²SCAN relaxation, 128 runs (172 atoms): 137 to 808 s each on 16 vCPUs (AMD EPYC, Intel Xeon).", "HSE06 single point, 4 runs (172 atoms): 474 to 618 s each on 16 vCPUs (AMD EPYC)."]}